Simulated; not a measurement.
{"material": "amorphous SiO₂/largely crystalline HfO₂ with an oxide layer of 75% Ag and 25% C", "family": "dipole layers between amorphous silica and largely crystalline hafnia", "design": {"dopant": "C", "codopant": "Ag", "share": 75}, "added_cations_1e14_per_cm2": {"Ag": 5.44, "C": 1.81}, "method": "Learned potentials made this structure. NEP89 quenched the two films, and PET-MAD relaxed them, and then, with every mass set to 25 u, melted the middle of the stack at 5000 K, held it at 3200 K for 4.5 ps, cooled it to 1400 K in 9 ps and then to 100 K, and relaxed it. r²SCAN at 500 eV (PAW, Γ point, dipole correction) then relaxed it for up to 12 steps, towards 0.12 eV/Å. Atoms tagged 0 stayed where the potentials put them, and those tagged 2 moved as one body. The undoped stacks' and crystalline oxides' values were calculated beforehand in the DFT code, with the same PAW files. A threshold shift is the vacuum step of a blank, which is the same stack with a layer of HfO₂, less this stack's. In trials with C alone, no chain of bonds joined the silica to the hafnia in 12 of 16 cells. The shift of such a cell is that of two separate faces with the oxide between them, and not of a bonded gate stack. About half of the carbon was free CO₂.", "check_against_measurements": "This method missed its check: for six elements, differences between mean shifts were 0.32 V off, where 0.25 was allowed and predicting no change gives 0.44. That supports a large change's direction, and not its size. The other quantities are unchecked. No measured shift was compared for Ag. No measured shift was compared for C.", "limits": "There is no silicon channel, gate metal or fixed charge, and the layer was put at the interface by hand. The potentials have no explicit long-range electrostatics. PET-MAD's energies favour large dipoles more than r²SCAN's do, so it probably exaggerates differences between layers. The slab's free faces can set its gap. The melt's height is fixed by an assumed volume for each oxide, which the added thickness mostly repeats.", "note": "This is one small glass. Its step scatters from glass to glass by 0.6 to 1.2 V, depending on the layer, so only the mean of many is a prediction. A state's shares are as the DFT code divides it among the atoms, and another division would give other shares.", "zero_of_the_shifts": "The blank only adds HfO₂ to HfO₂, which should shift nothing, yet its vacuum step lies 0.26 ± 0.05 V from that of the stack with no layer, for an unknown cause. So the zero of these shifts is unsure by about that much, and those from the blank were mostly more negative than the measured ones.", "threshold_shift_of_all_cells_V": {"mean": -0.906, "standard_error": 0.093, "cells": 125, "mean_from_the_stack_with_no_layer": -0.631}, "r2SCAN": {"vacuum_step_hafnia_less_silica_eV": -1.761, "slab_gap_eV": 2.269, "highest_filled_state_shares": {"Si": 0.04, "O": 0.76, "Hf": 0.0, "Ag": 0.2, "C": 0.0}, "lowest_empty_state_shares": {"Si": 0.0, "O": 0.37, "Hf": 0.08, "Ag": 0.54, "C": 0.0}, "threshold_shift_V": 0.135, "largest_force_left_eV_per_angstrom": 0.109, "dopants": {"Ag": {"effective_coordination_number": 2.91, "oxygen_bond_angstrom": 2.322, "share_of_its_oxygens_on_Si": 0.31, "share_of_its_oxygens_on_Hf": 0.69}, "C": {"effective_coordination_number": 2.92, "oxygen_bond_angstrom": 1.278, "share_of_its_oxygens_on_Si": 0.17, "share_of_its_oxygens_on_Hf": 0.67}}, "Si_O_Si_bridges": 46, "oxygens_on_one_Si": 5, "O_O_bonds": 0}, "structure_from_the_learned_potentials": {"cell_angstrom": [10.5, 10.5, 29.0], "elements": "Si Si O O Si O O Si O Si Si Si O O O O Si Si O O O O Si O O O O O Si O Si O O O O O Si O Si O Si O O O O O O O O O Si O Si Si Si Si O Si O O O O O Si Si O O O O O O Si O O O O O O Hf O O O O O Hf O O Hf O Hf O O Hf O O O Hf Hf O Hf Hf O O Hf O O O O Hf Hf O Hf Hf Hf O O O O Hf O O O O O O O Hf O Hf Hf O O Hf O O O O Hf Hf Hf O Hf O O Ag O O Ag C Ag Ag O O O Ag O C Ag O", "tags": "100111101110010111010010101001011010100111000111111010001110000100111010112212212112222221111121121222211212222121211112221111112122212121211122111111111111111", "positions_angstrom": [[7.32, 3.5, 12.158], [10.06, 7.42, 6.348], [2.42, 7.739, 7.487], [3.589, 8.085, 9.839], [9.697, 0.477, 10.88], [0.816, 3.34, 9.634], [6.442, 5.65, 10.144], [6.4, 3.985, 6.895], [6.054, 0.279, 10.902], [2.994, 1.67, 13.411], [7.943, 0.54, 13.259], [7.18, 6.887, 6.042], [9.618, 8.591, 7.4], [4.273, 0.941, 12.755], [2.889, 2.609, 8.411], [0.334, 9.994, 10.175], [1.167, 2.669, 11.143], [7.654, 4.665, 9.639], [6.654, 5.325, 5.952], [0.5, 4.195, 11.821], [2.307, 5.9, 5.691], [6.117, 7.909, 5.311], [5.192, 5.102, 11.041], [0.992, 3.598, 6.885], [4.223, 4.258, 10.05], [8.722, 7.001, 5.482], [10.197, 6.638, 12.166], [6.251, 1.048, 8.459], [8.091, 9.01, 7.765], [5.827, 4.202, 12.284], [3.432, 8.661, 8.337], [2.133, 1.292, 10.517], [1.867, 0.644, 13.918], [0.709, 1.144, 8.332], [7.488, 3.317, 10.554], [4.889, 4.062, 7.464], [9.746, 5.16, 11.609], [2.571, 5.163, 8.165], [4.986, 8.916, 5.936], [2.163, 7.73, 12.041], [1.599, 0.286, 9.377], [0.258, 8.784, 13.683], [0.806, 8.001, 5.444], [0.138, 6.085, 7.109], [6.625, 2.439, 6.314], [6.526, 10.244, 13.388], [8.545, 1.042, 9.867], [8.465, 4.636, 12.593], [10.388, 1.739, 11.615], [9.08, 5.303, 10.116], [3.668, 7.777, 11.42], [2.778, 10.134, 8.33], [0.83, 7.514, 12.92], [1.266, 2.675, 8.22], [3.678, 4.028, 8.531], [6.469, 0.862, 6.834], [4.354, 6.327, 11.692], [5.329, 10.331, 12.285], [7.537, 2.116, 12.94], [7.447, 4.266, 8.094], [7.717, 10.283, 6.778], [4.834, 8.659, 7.543], [3.55, 8.438, 5.25], [7.088, 0.348, 9.666], [1.484, 5.181, 6.939], [7.299, 7.582, 7.528], [2.352, 2.779, 12.388], [7.585, 9.35, 9.254], [8.803, 10.305, 12.069], [5.354, 0.035, 5.909], [4.569, 8.907, 12.14], [2.321, 7.546, 5.872], [2.923, 2.264, 17.772], [0.398, 2.324, 18.876], [3.677, 4.328, 23.699], [6.123, 7.822, 23.747], [5.112, 3.437, 18.43], [6.442, 6.07, 21.935], [7.559, 0.822, 22.215], [7.727, 5.934, 17.859], [3.722, 6.067, 21.738], [10.114, 3.228, 14.888], [0.258, 9.993, 19.143], [8.976, 9.57, 21.738], [7.56, 4.321, 22.221], [8.93, 7.822, 23.695], [3.676, 0.823, 23.69], [2.311, 7.819, 22.216], [6.118, 0.818, 23.74], [8.759, 6.156, 19.57], [5.127, 8.475, 18.608], [9.998, 7.592, 18.923], [3.806, 9.654, 19.652], [5.363, 0.775, 16.458], [8.924, 0.824, 23.691], [8.215, 2.766, 17.825], [8.884, 9.49, 19.536], [10.224, 6.07, 23.324], [5.056, 0.714, 19.443], [2.311, 4.321, 22.221], [4.976, 9.568, 23.318], [6.441, 2.572, 21.932], [1.196, 9.571, 21.937], [4.513, 2.49, 16.419], [0.924, 3.915, 16.543], [6.122, 4.317, 23.75], [5.95, 3.94, 16.023], [8.97, 2.575, 21.738], [4.973, 6.068, 23.326], [2.308, 0.822, 22.219], [3.721, 2.578, 21.74], [6.889, 4.134, 17.849], [7.562, 7.82, 22.22], [3.917, 2.349, 19.661], [1.192, 6.069, 21.929], [0.592, 1.726, 16.176], [2.738, 9.714, 17.943], [0.554, 9.76, 16.638], [9.082, 2.656, 19.599], [8.928, 4.328, 23.696], [3.724, 9.568, 21.734], [1.191, 2.57, 21.929], [2.504, 0.84, 20.045], [6.083, 8.087, 15.867], [2.623, 4.02, 20.047], [10.173, 4.681, 19.452], [0.252, 10.442, 14.819], [7.725, 7.837, 20.154], [10.223, 9.569, 23.325], [1.374, 4.292, 18.549], [0.873, 7.818, 23.746], [0.867, 0.822, 23.748], [4.973, 2.57, 23.325], [2.391, 8.1, 20.002], [0.871, 4.318, 23.746], [7.644, 4.283, 20.002], [3.68, 7.821, 23.689], [1.33, 0.745, 17.979], [10.222, 2.571, 23.323], [1.323, 8.121, 18.241], [8.83, 0.408, 14.588], [6.066, 9.53, 17.169], [6.447, 9.569, 21.927], [8.97, 6.072, 21.738], [4.945, 6.636, 19.927], [1.977, 6.147, 18.137], [8.202, 0.859, 20.054], [1.971, 4.467, 13.804], [1.083, 7.016, 15.495], [9.013, 5.232, 14.874], [6.009, 6.027, 15.546], [7.904, 9.584, 17.792], [3.504, 2.55, 14.715], [2.002, 7.639, 16.071], [3.997, 6.8, 17.278], [1.335, 6.551, 14.247], [0.35, 2.98, 15.859], [8.395, 7.767, 16.196], [10.457, 6.787, 16.017]]}, "structure_after_r2SCAN": {"cell_angstrom": [10.5, 10.5, 29.0], "elements": "Si Si O O Si O O Si O Si Si Si O O O O Si Si O O O O Si O O O O O Si O Si O O O O O Si O Si O Si O O O O O O O O O Si O Si Si Si Si O Si O O O O O Si Si O O O O O O Si O O O O O O Hf O O O O O Hf O O Hf O Hf O O Hf O O O Hf Hf O Hf Hf O O Hf O O O O Hf Hf O Hf Hf Hf O O O O Hf O O O O O O O Hf O Hf Hf O O Hf O O O O Hf Hf Hf O Hf O O Ag O O Ag C Ag Ag O O O Ag O C Ag O", "tags": "100111101110010111010010101001011010100111000111111010001110000100111010112212212112222221111121121222211212222121211112221111112122212121211122111111111111111", "positions_angstrom": [[7.309, 3.477, 12.153], [10.06, 7.42, 6.348], [2.42, 7.739, 7.487], [3.625, 8.065, 9.821], [9.711, 0.479, 10.867], [0.815, 3.346, 9.626], [6.443, 5.634, 10.152], [6.4, 3.985, 6.895], [6.086, 0.247, 10.879], [3.037, 1.667, 13.278], [7.943, 0.523, 13.248], [7.18, 6.887, 6.042], [9.618, 8.591, 7.4], [4.333, 0.952, 12.659], [2.889, 2.609, 8.411], [0.34, 9.984, 10.168], [1.169, 2.683, 11.13], [7.641, 4.638, 9.639], [6.654, 5.325, 5.952], [0.512, 4.188, 11.82], [2.307, 5.9, 5.691], [6.117, 7.909, 5.311], [5.192, 5.085, 11.042], [0.992, 3.598, 6.885], [4.222, 4.248, 10.051], [8.722, 7.001, 5.482], [10.171, 6.62, 12.075], [6.251, 1.048, 8.459], [8.091, 9.01, 7.765], [5.822, 4.192, 12.292], [3.432, 8.661, 8.337], [2.128, 1.285, 10.506], [1.919, 0.614, 13.73], [0.709, 1.144, 8.332], [7.448, 3.288, 10.546], [4.889, 4.062, 7.464], [9.743, 5.119, 11.578], [2.571, 5.163, 8.165], [4.986, 8.916, 5.936], [2.16, 7.711, 11.965], [1.598, 0.279, 9.369], [0.249, 8.746, 13.573], [0.806, 8.001, 5.444], [0.138, 6.085, 7.109], [6.625, 2.439, 6.314], [6.54, 10.2, 13.361], [8.564, 1.046, 9.85], [8.473, 4.594, 12.564], [10.399, 1.738, 11.612], [9.08, 5.248, 10.086], [3.682, 7.759, 11.397], [2.778, 10.134, 8.33], [0.816, 7.477, 12.81], [1.266, 2.675, 8.22], [3.678, 4.028, 8.531], [6.469, 0.862, 6.834], [4.357, 6.31, 11.699], [5.358, 10.298, 12.248], [7.516, 2.094, 12.941], [7.447, 4.266, 8.094], [7.717, 10.283, 6.778], [4.834, 8.659, 7.543], [3.55, 8.438, 5.25], [7.111, 0.348, 9.648], [1.484, 5.181, 6.939], [7.299, 7.582, 7.528], [2.408, 2.816, 12.302], [7.603, 9.346, 9.254], [8.818, 10.309, 12.058], [5.354, 0.035, 5.909], [4.57, 8.889, 12.128], [2.321, 7.546, 5.872], [3.104, 2.223, 17.535], [0.608, 2.183, 18.65], [3.94, 4.192, 23.418], [6.385, 7.686, 23.466], [5.347, 3.311, 18.161], [6.705, 5.934, 21.653], [7.822, 0.686, 21.933], [8.052, 5.774, 17.538], [3.984, 5.931, 21.457], [10.204, 3.116, 14.667], [0.48, 9.869, 18.873], [9.238, 9.434, 21.456], [7.822, 4.185, 21.939], [9.192, 7.686, 23.414], [3.939, 0.687, 23.408], [2.573, 7.683, 21.935], [6.38, 0.682, 23.458], [9.015, 6.024, 19.282], [5.345, 8.379, 18.239], [10.245, 7.486, 18.746], [4.037, 9.524, 19.348], [5.551, 0.723, 16.194], [9.186, 0.688, 23.41], [8.452, 2.647, 17.528], [9.109, 9.347, 19.263], [10.486, 5.934, 23.042], [5.288, 0.588, 19.16], [2.573, 4.185, 21.94], [5.238, 9.432, 23.037], [6.704, 2.436, 21.651], [1.458, 9.435, 21.655], [4.717, 2.44, 16.187], [1.002, 3.869, 16.304], [6.384, 4.181, 23.469], [6.139, 3.893, 15.768], [9.232, 2.439, 21.457], [5.236, 5.933, 23.045], [2.57, 0.686, 21.938], [3.983, 2.442, 21.459], [7.135, 4.015, 17.58], [7.825, 7.684, 21.939], [4.155, 2.224, 19.395], [1.454, 5.934, 21.648], [0.733, 1.67, 15.977], [2.942, 9.607, 17.665], [0.758, 9.691, 16.371], [9.292, 2.521, 19.321], [9.19, 4.192, 23.415], [3.986, 9.432, 21.453], [1.453, 2.435, 21.648], [2.747, 0.712, 19.765], [6.457, 8.036, 15.529], [2.87, 3.893, 19.794], [10.408, 4.532, 19.214], [0.298, 10.442, 14.638], [7.929, 7.684, 19.868], [10.485, 9.433, 23.044], [1.605, 4.131, 18.303], [1.135, 7.682, 23.465], [1.129, 0.686, 23.467], [5.235, 2.434, 23.044], [2.642, 7.967, 19.706], [1.133, 4.182, 23.465], [7.862, 4.156, 19.717], [3.942, 7.685, 23.407], [1.546, 0.631, 17.726], [10.484, 2.435, 23.042], [1.532, 7.996, 17.948], [8.831, 0.367, 14.575], [6.32, 9.463, 16.85], [6.709, 9.433, 21.645], [9.232, 5.936, 21.457], [5.267, 6.633, 19.701], [2.168, 5.996, 17.882], [8.428, 0.726, 19.791], [2.36, 4.563, 13.705], [1.301, 7.011, 15.361], [9.146, 5.104, 14.876], [6.232, 5.983, 15.323], [8.129, 9.486, 17.538], [3.564, 2.544, 14.58], [2.342, 7.535, 15.808], [4.212, 6.488, 17.114], [1.3, 6.479, 14.125], [0.455, 2.907, 15.635], [8.67, 7.714, 15.741], [10.746, 6.935, 16.056]]}, "run_times": ["melt and quench of 2 cells with the learned potential PET-MAD, 64 runs (159 atoms): 2,135 to 7,452 s each on 4 vCPUs (AMD EPYC, Intel Xeon).", "r²SCAN relaxation, 126 runs (159 atoms): 114 to 886 s each on 16 vCPUs (AMD EPYC, Intel Xeon).", "HSE06 single point, 4 runs (159 atoms): 567 to 666 s each on 16 vCPUs (AMD EPYC, Intel Xeon)."]}